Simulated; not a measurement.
{"title": "As₂(g) → As₂*, on Si(001)-2×1, with its top layer of Ge", "sort": "adsorption of a growth species", "process": "epitaxy on Si from the vapour, or its doping, pretreatment or contamination", "equation": "As₂(g) → As₂*", "surface": "Si(001)-2×1, with its top layer of Ge: rows of dimers, eight to a cell. It is clean. In the equation, * marks a group on the surface.", "molecules": ["diarsenic"], "series": [{"series": "adsorption of a growth species, as the reaction changes (crystal: Si; face: (001)-2×1; cover: none; top layers: with its top layer of Ge)", "what_changes": "the reaction", "here": "As₂(g) → As₂*"}, {"series": "adsorption of a growth species, as the top layers change (reaction: As₂(g) → As₂*; crystal: Si; face: (001)-2×1; cover: none)", "what_changes": "the top layers", "here": "with its top layer of Ge"}], "method": {"slab": "The slab has 7 atomic layers, and was built at the bulk's r²SCAN+rVV10 lattice constants. Its lowest two layers are held, as is the underside's ending of H. The top's reconstruction and cover were chosen, and weren't tested against others. For this record DFT relaxed all but the 64 held atoms of the slab's 144 (Ge₁₆Si₉₆H₃₂), in a periodic cell of 15.37 by 15.37 Å at 90° (2.36 nm²) that is 25 Å high.", "dft": "Plane-wave PAW DFT in our DFT code, with a cutoff of 510 eV (around which the plane waves fade out), the single k-point (0.25, 0.25), Gaussian smearing of 0.02 eV and a dipole correction. Each gas is one molecule in a box, at the same cutoff. Structures were converged on r²SCAN+rVV10's own forces, to 0.03 eV/Å unless a doubt says otherwise, by our optimiser, in which a learned potential only chooses the next point. Each energy is then a single point with a search for lower electronic states, magnetic ones included. The values in HSE06-D3(BJ), rev-vdW-DF2 and RPBE are such single points on r²SCAN+rVV10's structures, and not those methods' own minima or saddles. RPBE has no dispersion term, so can put a state that dispersion binds, as it does a large adsorbed molecule, far too high.", "search": "Where a state's sites or forms were searched, that was done with the potential PET-MAD (PET-MAD-S 1.6, learned from r²SCAN without spin), with D3(BJ) added. DFT relaxed the lowest few, and its lowest is given, passing over any that were seen to have split or swapped atoms. A lower form may exist."}, "known_errors": ["This sort of step hasn't been checked against measurements. Where 17 of our saddles' energies from the gas were set against experiments, mostly for small molecules on silicon and metals, r²SCAN+rVV10 was off by 0.38 eV on average (70% of their mean size), and too low in 16. On the same structures the error was 0.30 eV (55%) in rev-vdW-DF2, 0.28 eV (51%) in RPBE.", "On our structures, mostly of non-metals, VASP's single points repeated 133 of r²SCAN+rVV10's barriers to 0.008 eV on average (1% of their mean size), and 159 reaction energies to 0.012 eV (1%). A finer k-mesh moved such values by under 0.01 eV on average (under 1%), and by 0.17 eV at most.", "Energies are electronic ones, extrapolated to no smearing, with no zero-point, thermal or entropy terms and no spin–orbit coupling. They hold for this slab and coverage, and the slab's size wasn't varied for this case."], "values": [{"quantity": "adsorption energy", "definition": "The energy with the molecule in the lowest place that was found, less that of the surface and the molecule apart, so it's negative where it binds. No path from the gas was calculated.", "eV": {"r²SCAN+rVV10": -3.03, "HSE06-D3(BJ)": -3.15, "rev-vdW-DF2": -2.48, "RPBE": -1.82}, "agreement": "The slab's 3 methods with dispersion agree on the sign, and span 0.67 eV, or 22% of r²SCAN+rVV10's value. RPBE, without dispersion, has the same sign as r²SCAN+rVV10."}], "states": {"about": "All of these are r²SCAN+rVV10's, unless a key names another method. An atom's number is its place in the cell, and a bonded neighbour is any atom within about 1.3 times the sum of the covalent radii, which at a saddle can be a mere contact. Bader's charges are left out where their basins were doubtful, and on a slab with covalent bonds between like atoms, where their signs can mislead. Löwdin's are on another scale, and are too positive by the electrons that their orbitals miss, as their mean shows. A slab's gap and edges are those of the whole thin slab at its k-points, surface states and underside included, so they aren't the material's own. Those points omit Γ, so they can overstate even the slab's gap, and serve only to compare states. Where a molecule has no bound empty level, its LUMO is a state of its box. The dipole is the whole cell's, and is positive where its positive end is on top.", "each": [{"state": "the surface", "formula": "Ge₁₆Si₉₆H₃₂", "forms_relaxed_by_dft": 2, "loewdin_charges_e": {"mean of all atoms": 0.04}, "gap_eV": {"r²SCAN+rVV10": 0.88, "HSE06-D3(BJ)": 1.3}, "band_edges_from_the_vacuum_eV": {"r²SCAN+rVV10": {"highest_filled": -5.35, "lowest_empty": -4.47}, "HSE06-D3(BJ)": {"highest_filled": -5.51, "lowest_empty": -4.21}}, "dipole_e_Å": -0.07}, {"state": "As₂ in the gas", "formula": "As₂", "bonded_neighbours_Å": {"As1": "As2 2.09", "As2": "As1 2.09"}, "loewdin_charges_e": {"As1": 0.06, "As2": 0.06, "mean of all atoms": 0.06}, "homo_lumo_gap_eV": {"r²SCAN+rVV10": 3.47, "HSE06-D3(BJ)": 4.04}}, {"state": "As₂ on the surface", "formula": "Ge₁₆Si₉₆As₂H₃₂", "forms_relaxed_by_dft": 8, "bonded_neighbours_Å": {"As145": "As146 2.47, Ge7 2.49, Ge8 2.51", "As146": "As145 2.47, Ge12 2.49, Ge11 2.51"}, "loewdin_charges_e": {"As145": 0.04, "As146": 0.04, "mean of all atoms": 0.04}, "gap_eV": {"r²SCAN+rVV10": 0.69, "HSE06-D3(BJ)": 1.04}, "band_edges_from_the_vacuum_eV": {"r²SCAN+rVV10": {"highest_filled": -5.11, "lowest_empty": -4.42}, "HSE06-D3(BJ)": {"highest_filled": -5.22, "lowest_empty": -4.18}}, "dipole_e_Å": -0.07, "positions_Å": "Ge7 8.39 3.93 14.91; Ge8 10.87 3.88 14.90; Ge11 8.35 7.65 14.90; Ge12 10.83 7.60 14.91; As145 9.62 4.53 16.98; As146 9.59 7.00 16.98"}]}, "run_times": ["relaxations with the learned potential PET-MAD and D3(BJ) (146 atoms): 385 s on 8 vCPUs (Intel Xeon).", "r²SCAN+rVV10 relaxation in our DFT code, with the learned potential PET-MAD choosing the steps, 10 runs (144 to 146 atoms): 69 to 121 s each on 16 vCPUs (AMD EPYC, Intel Xeon).", "r²SCAN+rVV10 single point in our DFT code, with a search for lower electronic states, 10 runs (144 to 146 atoms): 93 to 871 s each on 16 vCPUs (AMD EPYC, Intel Xeon).", "rev-vdW-DF2 single point in our DFT code, with a search for lower electronic states, 2 runs (144 to 146 atoms): 80 to 125 s each on 16 vCPUs (AMD EPYC).", "RPBE single point in our DFT code, with a search for lower electronic states, 2 runs (144 to 146 atoms): 84 to 177 s each on 16 vCPUs (Intel Xeon).", "HSE06-D3(BJ) single point in our DFT code, with a search for lower electronic states (144 atoms): 496 s on 16 vCPUs (AMD EPYC).", "r²SCAN+rVV10 relaxation of a molecule in our DFT code, with the learned potential PET-MAD choosing the steps (2 atoms): 14 s on 8 vCPUs (AMD EPYC).", "r²SCAN+rVV10 single point of a molecule in our DFT code, with a search for lower electronic states (2 atoms): 20 s on 8 vCPUs (AMD EPYC).", "rev-vdW-DF2 single point of a molecule in our DFT code, with a search for lower electronic states (2 atoms): 10 s on 8 vCPUs (AMD EPYC).", "RPBE single point of a molecule in our DFT code, with a search for lower electronic states (2 atoms): 8 s on 8 vCPUs (AMD EPYC).", "HSE06-D3(BJ) single point of a molecule in our DFT code, with a search for lower electronic states (2 atoms): 11 s on 8 vCPUs (AMD EPYC).", "ωB97M-V single point of a molecule in our DFT code, with a search for lower electronic states (2 atoms): 32 s on 8 vCPUs (AMD EPYC).", "HSE06-D3(BJ) single point in our DFT code, with a search for lower electronic states (146 atoms): 24 s on one H100."]}